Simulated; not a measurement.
{"formula": "SrCaP2", "space_group": "P-62m", "property": "lattice thermal conductivity", "of": {"temperature_K": 300}, "method": {"name": "the phonons' Boltzmann equation with three-phonon, four-phonon and isotope scattering, and wave-like tunnelling between branches, on forces from r²SCAN+rVV10", "program": "The DFT code, phono3py 4.13 and FourPhonon 1.3, with our own scripts for the force constants", "known_error": "In our test of r²SCAN near 300 K on 44 crystals that are bonded in three dimensions, it lay typically 13% above single crystals' measured values and 50% above polycrystals', and one in ten was off by a factor of 2."}, "notes": ["Sr and Ca are ordered here on sites with like surroundings, over which a real sample may mix them at random. The conductivity is the ordered model's. Scattering by disorder is left out, so the disordered alloy's may be several times lower, above all where it mixes unlike masses.", "The conductivity is a mean over directions, for the perfect lattice as it is at 0 K, whether or not that survives to this temperature.", "The force constants were fitted to the forces in 90 randomly displaced supercells, with Born charges found by perturbation theory with r²SCAN.", "The strongest bonds set the cubic forces' share, which says little of a loosely held atom.", "The carriers' medians are weighted by the heat that each mode carries, and that of the free path needn't be the product of the other two. These medians follow whichever modes still carry the heat, so more scattering can raise them.", "Branches are counted from the lowest at each wavevector.", "The phonons' mesh has 891 wavevectors, and a listed mode's share of the heat is that of all its equivalent wavevectors together. The modes nearest Γ also stand for the longer waves that the mesh misses, so their shares, and those of the lowest frequencies, depend on the mesh.", "Tunnelling between branches is in the conductivity, and is left out of the shares of the heat and of the medians.", "An element's sites are numbered in the order in which the structure lists them.", "Wavevectors q are in the reciprocal axes of the conventional cell."], "caution": "The crystal's structure or ground state is in some doubt; see the notes after the results.", "structure": {"cell": {"a": 7.794, "c": 5.924}, "sites": [["Sr", "3f", 0.3618, 0, 0], ["Ca", "3g", 0.6927, 0, 0.5], ["P", "2e", 0, 0, 0.194], ["P", "4h", "1/3", "2/3", 0.3093]], "relaxed_in": "r²SCAN+rVV10", "starting_structure": "a calculated one, made by putting other elements into a structure from the Materials Project or the Crystallography Open Database and relaxing it with the learned potential PET-OMat"}, "values": {"conductivity_W_per_m_K": 5.7, "conductivity_by_axis_W_per_m_K": {"a": 5.5, "b": 5.5, "c": 6.0}, "isotopically_pure_conductivity_W_per_m_K": 5.7, "conductivity_in_100_nm_grains_W_per_m_K": 3.6, "conductivity_by_axis_within_one_100_nm_grain_W_per_m_K": {"a": 3.5, "b": 3.5, "c": 3.8}, "frequency_below_which_heat_is_carried_in_100_nm_grains_cm-1": {"50%": 85, "90%": 189}, "percent_of_heat_by_the_lowest_three_branches_in_100_nm_grains": 57, "lattice_thermal_diffusivity_mm2_per_s": 3.8, "isochoric_heat_capacity_MJ_per_m3_K": 1.47, "heat_carriers": {"median_free_path_nm": 40, "median_speed_km_per_s": 3.0, "median_lifetime_ps": 12, "percent_of_heat_capacity_that_carries_half_the_heat": 1.3}, "frequency_below_which_heat_is_carried_cm-1": {"50%": 62, "90%": 165}, "percent_of_heat_by_frequency_cm-1": {"0 to 20": 5, "20 to 40": 25, "40 to 60": 16, "60 to 80": 16, "80 to 100": 11, "100 to 120": 9, "120 to 140": 3, "140 to 160": 4, "160 to 180": 3, "180 to 200": 3, "over 200": 5}, "percent_of_heat_by_branch": {"1": 22, "2": 20, "3": 28, "4": 4, "5": 3, "6": 3, "7 to 36": 19}, "modes_that_carry_the_most_heat": [{"branch": 2, "at": "q = (1/9, 0, 1/11)", "equivalent_wavevectors": 12, "frequency_cm-1": 25, "speed_km_per_s": 3.2, "lifetime_ps": 140, "percent_of_heat": 7.8}, {"branch": 3, "at": "q = (1/9, 0, 0)", "equivalent_wavevectors": 6, "frequency_cm-1": 30, "speed_km_per_s": 5.5, "lifetime_ps": 66, "percent_of_heat": 5.8}, {"branch": 3, "at": "q = (0, 0, 1/11)", "equivalent_wavevectors": 2, "frequency_cm-1": 30, "speed_km_per_s": 5.7, "lifetime_ps": 140, "percent_of_heat": 4.6}, {"branch": 1, "at": "q = (1/9, 0, 0)", "equivalent_wavevectors": 6, "frequency_cm-1": 17, "speed_km_per_s": 3.1, "lifetime_ps": 110, "percent_of_heat": 3.4}, {"branch": 3, "at": "q = (1/9, 0, 1/11)", "equivalent_wavevectors": 12, "frequency_cm-1": 43, "speed_km_per_s": 5.6, "lifetime_ps": 14, "percent_of_heat": 2.2}, {"branch": 3, "at": "q = (1/9, 1/9, 0)", "equivalent_wavevectors": 6, "frequency_cm-1": 52, "speed_km_per_s": 5.3, "lifetime_ps": 25, "percent_of_heat": 1.6}, {"branch": 1, "at": "q = (1/9, 0, 1/11)", "equivalent_wavevectors": 12, "frequency_cm-1": 25, "speed_km_per_s": 3.3, "lifetime_ps": 27, "percent_of_heat": 1.5}, {"branch": 3, "at": "q = (2/9, 1/9, 0)", "equivalent_wavevectors": 12, "frequency_cm-1": 78, "speed_km_per_s": 4.7, "lifetime_ps": 17, "percent_of_heat": 1.4}], "heat_capacity_weighted_anharmonic_linewidth_percent_of_frequency": 1.4, "cubic_forces_at_classical_thermal_displacements_percent_of_harmonic": 20, "four_phonon_percent_of_heat_carrying_phonons_scattering": 4, "tunnelling_percent_of_conductivity": 3}, "ground_state": {"method": "r²SCAN+rVV10", "program": "dft", "energy_above_hull_meV_per_atom": 0, "magnetic_order": "none"}, "notes_on_the_results": {"notes": ["The conductivity would be 5% higher without four-phonon scattering, and unchanged in the relaxation-time approximation.", "Our own correction for the longest sound waves, which phono3py's mesh samples poorly, gives 11% of the conductivity.", "The grains' walls are taken to scatter every phonon. The conductivity in grains includes 0.19 W/(m K) of tunnelling, which was calculated again with the walls' scattering added to the modes' widths. The values by axis within one grain include tunnelling.", "Tunnelling isn't calculated again for the mean values without four-phonon scattering and with one isotope of each element, but is held at 0.19 W/(m K).", "By the fitted force constants, the lowest optical mode at Γ is 115 cm⁻¹, moving the atoms mostly along c, with 95% of its kinetic energy on Sr; and the lowest mode of the waves that double the cell, at M, is 75 cm⁻¹, moving the atoms mostly perpendicular to c, with 61% of its kinetic energy on Sr, 26% on P (22% on P2) and 13% on Ca. A mode can be low because its atoms are heavy, so these shares needn't show which atom is held most loosely.", "A separate calculation of its harmonic spectrum, by frozen waves, found no imaginary mode at its own wavevectors.", "The remaining notes are on the crystal's structure and ground state.", "At its size, the gap in r²SCAN+rVV10 is typically 20 to 40% too narrow, by our tests, and can be under half the real one."]}, "run_times": {"this_property": ["Drawing of randomly displaced supercells: 1 s on 4 vCPUs (AMD EPYC).", "r²SCAN+rVV10 single point, 94 runs: from 6 s (36 atoms, 9 k-points) to 27 s (60 atoms, 12 k-points) on 16 vCPUs (AMD EPYC), summing to 21 min.", "r²SCAN DFPT permittivity and Born charges with their ground state (12 atoms, 96 k-points, further k-points of its own for the field's response): 45 s on 16 vCPUs (AMD EPYC).", "phono3py and FourPhonon, phonon Boltzmann transport with three-phonon scattering and randomly sampled four-phonon processes, after a fit of force constants to given forces (12 atoms, 891 three-phonon q-points): 7.4 min on 16 vCPUs (AMD EPYC).", "Together these used 7.7 vCPU-hours."]}}